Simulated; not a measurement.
{"formula": "Pt8SiB2", "space_group": "C2/m", "property": "plasma frequency and Fermi velocity", "method": {"name": "r²SCAN", "program": "The DFT code and BoltzTraP2 26.3.1", "known_error": "In our tests on 28 metals, its plasma frequencies missed the measured ones by 13% in the median and were mostly too high, most of all in the magnets Fe and FeSn, at 1.7 and 2.6 times the measured."}, "notes": ["BoltzTraP2 interpolated the bands from 16135 irreducible k-points. The sums over the Fermi surface are at 300 K, without spin–orbit coupling. The plasma frequency is Drude's, unscreened. All electrons are taken to have one mean free path λ, which isn't calculated. Correlations that make electrons heavier are left out."], "structure": {"cell": {"a": 15.052, "b": 3.496, "c": 5.961, "beta": 94.26}, "sites": [["Pt", "4i", 0.0646, 0, 0.6561], ["Pt", "4i", 0.1808, 0, 0.0315], ["Pt", "4i", 0.3032, 0, 0.3976], ["Pt", "4i", 0.4312, 0, 0.7611], ["Si", "2a", 0, 0, 0], ["B", "4i", 0.2807, 0, 0.7522]], "relaxed_in": "r²SCAN", "starting_structure": "a calculated one from the Alexandria database"}, "values": {"plasma_frequency_eV": 5.04, "rms_fermi_velocity_1e5_m_per_s": 6.38, "resistivity_times_mean_free_path_1e-16_ohm_m2": 13.1, "lowest_plasma_frequency_eV": 4.26, "highest_plasma_frequency_eV": 5.51, "resistivity_times_mean_free_path_along_best_axis_1e-16_ohm_m2": 11.0, "resistivity_times_mean_free_path_along_worst_axis_1e-16_ohm_m2": 18.1}, "ground_state": {"method": "r²SCAN", "program": "dft", "energy_above_hull_meV_per_atom": 74, "magnetic_order": "none"}, "notes_on_the_results": {"notes": ["The plasma frequency is 5.51 eV along b, 5.26 at 13° from the normal to the ab plane and 4.26 at 13° from a, with a root mean square of 5.04. On their own k-mesh, these sums have 0.34 states per eV and atom at the Fermi level.", "The resistivity times λ is 11.0 × 10⁻¹⁶ Ω m² along b, 12.1 at 10° from the normal to the ab plane and 18.1 at 10° from a, with a harmonic mean of 13.1."]}, "run_times": {"this_property": ["r²SCAN single point with band energies, 32 runs (11 atoms, 288 k-points): from 10 s (bands at 138 k-points) to 50 s (bands at 384 k-points) on 16 vCPUs, summing to 12 min.", "BoltzTraP2, band interpolation and Boltzmann transport, 4 runs (11 atoms, 6 bands): from 5 s (138 irreducible k-points) to 51 s (2,731 irreducible k-points) on 4 vCPUs (AMD EPYC), summing to 72 s.", "BoltzTraP2, band interpolation and Boltzmann transport, 2 runs (11 atoms, 6 bands): 2.4 min (7,641 irreducible k-points) and 15 min (16,135 irreducible k-points) on 32 vCPUs.", "Together these used 12 vCPU-hours."]}}